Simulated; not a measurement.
{"formula": "Ni9Pt2Sb", "space_group": "P4/mmm", "property": "magnetocrystalline anisotropy and orbital moments", "method": {"name": "r²SCAN with spin–orbit coupling, in the projected form, by second variation, summed by tetrahedra, without the spins' canting", "program": "dft", "known_error": "On 20 ferromagnetic metals in our tests, given their measured structures and orders, it had the measured easy direction for 16 and the anisotropy constant within a factor of two for 10, but another order can reverse its sign. r²SCAN has no unique form for spins that can tilt. On 60 random magnets with small cells, in the DFT code but with smearing, older PAW data and coarser k-meshes, the spin–orbit part in its multicollinear form, which we trust less, differed from the projected form's by a median of 21%, and had the other sign for 6."}, "notes": ["These values belong to the calculated collinear order, which may well not be the real one, and another order would have others.", "The anisotropy is for 0 K, and includes the dipolar energy. We haven't tested the orbital moments against measurements.", "An element's sites are numbered as they come in the structure.", "The remaining notes are on the crystal's structure and ground state.", "r²SCAN can give a metal moments that are too large, or that the real one lacks, and can choose the wrong order."], "caution": "Some of these results are doubtful; see the notes after them.", "values": {"anisotropy_constant_MJ_per_m3": 0.079, "anisotropy_energy_meV_per_magnetic_atom": 0.0089, "easy_axis": "c", "direction_is_clear_of_the_k_point_error": false, "spin_magnetisation_T": 0.48, "orbital_moments_μB": {"spins along c": {"Ni1": 0.017, "Ni2": 0.047, "Ni3": 0.011, "Ni4": 0.039, "Pt": 0.101}, "spins along a": {"Ni1": 0.027, "Ni2": 0.02, "Ni3": 0.053, "Ni4": 0.022, "Pt": 0.098}}}, "structure": {"cell": {"a": 3.656, "c": 10.872}, "sites": [["Ni", "1a", 0, 0, 0], ["Ni", "2e", 0, 0.5, 0.5], ["Ni", "2g", 0, 0, 0.3341], ["Ni", "4i", 0, 0.5, 0.1704], ["Pt", "2h", 0.5, 0.5, 0.3371], ["Sb", "1c", 0.5, 0.5, 0]], "relaxed_in": "r²SCAN", "starting_structure": "a calculated one from the Alexandria database"}, "ground_state": {"method": "r²SCAN", "program": "dft", "energy_above_hull_meV_per_atom": 36, "magnetic_order": "ferromagnetic", "kind_of_order_is_decided_in_this_method": false}, "notes_on_the_results": {"notes": ["Spin–orbit coupling is added to the collinear state by second variation. In r²SCAN the spin moments within atomic spheres are Ni1 0.31, Ni2 0.91, Ni3 0.87, Ni4 0.50, Pt 0.30 μB. The magnetic atoms are taken to be those of Ni2, Ni3 and Ni4.", "The easy axis comes out as c. Spins at right angles to it, along a, cost 0.0089 meV per magnetic atom more, so K = 0.079 MJ/m³, to within about 0.096 from the k-points and how they are summed. K is too near its error, so which direction is easier isn't settled.", "In meV per magnetic atom, the energy along a less that along c is made of +0.0087 from spin–orbit coupling in second variation with smearing, +0.0014 from removing the smearing and −0.0012 from the dipolar fields between the atoms (without a sample's shape). Half the change in each element's spin–orbit energy is Ni +0.0157, Pt −0.0141, Sb +0.0262. That splits what two elements cause together equally between them, and would add up to the first part if second order were exact. Here the shares add up to +0.0279, which is far from it, so they are at best a rough guide to which element causes the anisotropy.", "Orbital moments are means over a site's atoms, projected on orthogonalised (Löwdin) atomic orbitals, in second variation, and positive where parallel to the atom's spin.", "The anisotropy field 2|K|/M would be 0.42 T and the hardness 0.66, but no field, magnetic hardness or energy product is given as a value, since K's sign isn't settled.", "The elements' parts add up to far more than the first part, as second order isn't enough, so second variation may be far off a self-consistent result.", "The dipolar part is summed over the spin density of the run without spin–orbit coupling. It leaves out each atom's field on itself, taking an atom to be all the points that lie nearest to it.", "In its projected form, r²SCAN sees the spin density only along the direction that is being tested, so a tilt of the spins away from that direction has no exchange field. Symmetry lets the spins cant when they lie along some of these directions. The projected form leaves out the energy of that canting, which can exceed the whole anisotropy, and reverse its sign.", "By the DFT code's own check, second variation's spin–orbit part may be off even in sign, through terms of higher order in the coupling or too coarse a k-mesh.", "The finest k-mesh has 7,776 points. The directions' energies are summed on it by tetrahedra, which have no smearing but converge more slowly with the k-mesh. The density, the spin and orbital moments and the elements' shares have a Gaussian smearing of 0.1 eV. The PAW data and the cutoff, of 627 eV, are the defaults of the DFT code.", "The remaining notes are on the crystal's structure and ground state.", "The magnetic order is undecided, since the lowest states are too close to rank with confidence."]}, "run_times": {"this_property": ["r²SCAN single point (12 atoms, 288 k-points, spin-polarised): 82 s on 4 vCPUs (Intel Xeon).", "NumPy and SciPy, dipolar sum over the spin density: 14 s on 4 vCPUs (Intel Xeon).", "r²SCAN single point with force-theorem magnetic anisotropy, continued from the converged state, 2 runs (12 atoms, 288 k-points, spin-polarised): 11 min (2,304-point k-mesh for the non-self-consistent bands) and 26 min (7,776-point k-mesh for the non-self-consistent bands) on 4 vCPUs (Intel Xeon).", "Together these used 2.5 vCPU-hours."]}}